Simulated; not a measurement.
{"formula": "Na4ScSbO6", "space_group": "C2", "property": "spin–orbit splittings at the band edges", "method": {"name": "r²SCAN with spin–orbit coupling", "program": "dft", "known_error": "In our tests on 11 semiconductors with no atom heavier than tellurium, r²SCAN's split-off energies were typically 5% under the measured ones (in Carrier and Wei, arXiv:cond-mat/0403409), while its gaps are usually too narrow, and its spin splittings have had only one test against measurement (Sakano et al., arXiv:1205.3005)."}, "notes": ["The bands, and so the gap, were made self-consistent with spin–orbit coupling, with no atom moved.", "Coordinates of k are in the reciprocal axes of the conventional cell.", "The remaining notes are on the crystal's structure and ground state.", "The gap in r²SCAN is typically 20 to 30% too narrow, by our tests."], "values": {"r²SCAN_gap_without_the_coupling_eV": 3.78, "r²SCAN_gap_with_the_coupling_eV": 3.79, "valence_top_at": "near k = (0.37, 0.46, −0.17)", "conduction_bottom_at": "Γ", "valence_spin_splitting_meV": 3, "conduction_spin_splitting_meV": 0, "conduction_spin_splitting_coefficient_α_eV_Å": "under 0.05"}, "structure": {"cell": {"a": 5.516, "b": 9.53, "c": 5.729, "beta": 109.2}, "sites": [["Na", "2a", 0, 0, 0], ["Na", "2a", 0, 0.3165, 0], ["Na", "2a", 0, 0.657, 0], ["Na", "2b", 0, 0.1584, 0.5], ["Sc", "2b", 0, 0.8258, 0.5], ["Sb", "2b", 0, 0.491, 0.5], ["O", "4c", 0.2008, 0.6503, 0.7102], ["O", "4c", 0.2313, 0.4771, 0.2928], ["O", "4c", 0.2444, 0.3474, 0.7105]], "relaxed_in": "r²SCAN", "starting_structure": "a guess, made by putting other elements into another crystal's structure, and relaxing or resizing it with learned potentials"}, "ground_state": {"method": "r²SCAN", "program": "dft", "energy_above_hull_meV_per_atom": 0, "magnetic_order": "none"}, "notes_on_the_results": {"notes": ["Without the coupling, neither edge is a threefold level that lies clear of the other bands, so no split-off energy is given.", "Spins at the valence edge: the band's two branches lie 2.6 meV apart. The edge is a valley away from the k-points at which time reversal makes them meet, so it has no linear coefficient.", "Spins at the conduction edge: the band's two branches lie within 1 meV of each other. Near Γ they have no splitting that is linear in k, or one with a coefficient under 0.05 eV Å."]}, "run_times": {"this_property": ["r²SCAN+SOC single point with band energies (12 atoms, 4×4×4 k-mesh, with a search for the band edges over many further k-points): 14 s on 16 vCPUs (AMD EPYC)."]}}